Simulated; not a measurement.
{"formula": "RbSr(BH4)3", "space_group": "Pna2_1", "property": "infrared spectrum", "method": {"name": "r²SCAN, from the harmonic vibrations at Γ and the Born charges", "program": "dft", "known_error": "In our tests of r²SCAN on 200 measured infrared and Raman lines of 41 crystals, half of the frequencies were within 1.6% and nine in ten within 7%, soft ones worst, but no intensity was compared with a measurement."}, "notes": ["By symmetry, the optical modes are 51A2, seen in Raman spectra alone; and 50A1 + 50B1 + 50B2, seen in both Raman and infrared spectra.", "Only a few kinds of bond are examined in naming a mode's motion, so it may also stretch others.", "The lines are at their harmonic, transverse frequencies. Stability away from Γ wasn't calculated. Intensities are areas, averaged over directions and for a mole of the formula as it's written. A relative one has the largest as 100, and is null where symmetry forbids the line. Brackets give the direction of the field that is absorbed. Only the main shares of the kinetic energy are given.", "The remaining notes are on the crystal's structure and ground state.", "The gap in r²SCAN is typically 20 to 30% too narrow, by our tests."], "caution": "Some of these results are doubtful; see the notes after them.", "structure": {"cell": {"a": 8.123, "b": 8.008, "c": 11.738}, "sites": [["Rb", "4a", 0.027, -0.0032, -0.052], ["Sr", "4a", 0.022, 0.4949, 0.2047], ["B", "4a", 0.0325, 0.5661, 0.4587], ["B", "4a", 0.1644, 0.1765, 0.6714], ["B", "4a", 0.3083, 0.6892, 0.7482], ["H", "4a", 0.062, 0.3468, 1.0139], ["H", "4a", 0.0211, 0.1989, 0.6452], ["H", "4a", 0.1359, 0.5023, 0.5204], ["H", "4a", 0.1035, 0.654, 0.3892], ["H", "4a", -0.0467, 0.4549, 0.4141], ["H", "4a", 0.0478, 0.1782, 0.2191], ["H", "4a", 0.2949, 0.791, 0.8256], ["H", "4a", 0.226, 0.7346, 0.6668], ["H", "4a", 0.2193, 0.2935, 0.726], ["H", "4a", 0.2524, 0.6582, 0.0852], ["H", "4a", 0.1702, 0.0503, 0.7293], ["H", "4a", 0.2336, 0.053, 0.2827]], "relaxed_in": "r²SCAN", "starting_structure": "a calculated one from the Materials Project"}, "values": {"infrared_active_lines": 150, "strongest_line_cm-1": 2387, "its_intensity_km_per_mol": 937, "total_intensity_km_per_mol": 5550, "highest_polar_longitudinal_frequency_cm-1": 2480, "lines": [{"frequency_cm-1": 8, "symmetry": "A2", "relative_intensity": null, "raman_active": true, "kinetic_energy": "B 34%, Sr 33%, H 26%"}, {"frequency_cm-1": 34, "symmetry": "A1 (∥ c)", "relative_intensity": 0, "raman_active": true, "kinetic_energy": "Rb 73%"}, {"frequency_cm-1": 36, "symmetry": "A2", "relative_intensity": null, "raman_active": true, "kinetic_energy": "Rb 82%"}, {"frequency_cm-1": 37, "symmetry": "B1 (∥ a)", "relative_intensity": 0, "raman_active": true, "kinetic_energy": "Rb 82%"}, {"frequency_cm-1": 37, "symmetry": "B2 (∥ b)", "relative_intensity": 0, "raman_active": true, "kinetic_energy": "Rb 83%"}, {"frequency_cm-1": 42, "symmetry": "A2", "relative_intensity": null, "raman_active": true, "kinetic_energy": "Rb 93%"}, {"frequency_cm-1": 45, "symmetry": "B2 (∥ b)", "relative_intensity": 0, "raman_active": true, "kinetic_energy": "Rb 82%"}, {"frequency_cm-1": 46, "symmetry": "A1 (∥ c)", "relative_intensity": 1, "raman_active": true, "kinetic_energy": "Rb 49%, Sr 32%"}, {"frequency_cm-1": 47, "symmetry": "B1 (∥ a)", "relative_intensity": 0, "raman_active": true, "kinetic_energy": "Rb 73%, H 17%"}, {"frequency_cm-1": 49, "symmetry": "B2 (∥ b)", "relative_intensity": 2, "raman_active": true, "kinetic_energy": "Rb 50%, H 22%, B 17%"}, {"frequency_cm-1": 53, "symmetry": "A2", "relative_intensity": null, "raman_active": true, "kinetic_energy": "Rb 92%"}, {"frequency_cm-1": 56, "symmetry": "A1 (∥ c)", "relative_intensity": 0, "raman_active": true, "kinetic_energy": "Rb 63%, Sr 25%"}, {"frequency_cm-1": 59, "symmetry": "B1 (∥ a)", "relative_intensity": 2, "raman_active": true, "kinetic_energy": "Rb 68%, Sr 19%"}, {"frequency_cm-1": 62, "symmetry": "A2", "relative_intensity": null, "raman_active": true, "kinetic_energy": "Sr 48%, B 28%, H 20%"}, {"frequency_cm-1": 67, "symmetry": "A1 (∥ c)", "relative_intensity": 0, "raman_active": true, "kinetic_energy": "Sr 47%, Rb 34%"}, {"frequency_cm-1": 69, "symmetry": "B2 (∥ b)", "relative_intensity": 0, "raman_active": true, "kinetic_energy": "Sr 44%, H 19%, B 19%"}, {"frequency_cm-1": 72, "symmetry": "A1 (∥ c)", "relative_intensity": 0, "raman_active": true, "kinetic_energy": "B 41%, Rb 32%, H 22%", "motion": "shifts BH₄ groups"}, {"frequency_cm-1": 74, "symmetry": "A2", "relative_intensity": null, "raman_active": true, "kinetic_energy": "Sr 84%"}, {"frequency_cm-1": 92, "symmetry": "B1 (∥ a)", "relative_intensity": 8, "raman_active": true, "kinetic_energy": "Sr 44%, H 31%, B 25%"}, {"frequency_cm-1": 99, "symmetry": "A2", "relative_intensity": null, "raman_active": true, "kinetic_energy": "Sr 62%, B 21%"}, {"frequency_cm-1": 99, "symmetry": "B2 (∥ b)", "relative_intensity": 4, "raman_active": true, "kinetic_energy": "Sr 45%, B 25%, H 23%"}, {"frequency_cm-1": 100, "symmetry": "B1 (∥ a)", "relative_intensity": 2, "raman_active": true, "kinetic_energy": "B 37%, H 27%, Sr 26%"}, {"frequency_cm-1": 106, "symmetry": "A2", "relative_intensity": null, "raman_active": true, "kinetic_energy": "B 43%, H 29%", "motion": "shifts BH₄ groups"}, {"frequency_cm-1": 109, "symmetry": "B1 (∥ a)", "relative_intensity": 0, "raman_active": true, "kinetic_energy": "Sr 75%"}, {"frequency_cm-1": 110, "symmetry": "A1 (∥ c)", "relative_intensity": 0, "raman_active": true, "kinetic_energy": "Sr 78%"}, {"frequency_cm-1": 115, "symmetry": "B1 (∥ a)", "relative_intensity": 2, "raman_active": true, "kinetic_energy": "H 55%, B 24%"}, {"frequency_cm-1": 121, "symmetry": "B2 (∥ b)", "relative_intensity": 0, "raman_active": true, "kinetic_energy": "Sr 41%, B 28%, H 23%"}, {"frequency_cm-1": 123, "symmetry": "B1 (∥ a)", "relative_intensity": 0, "raman_active": true, "kinetic_energy": "B 49%, H 38%", "motion": "shifts BH₄ groups"}, {"frequency_cm-1": 130, "symmetry": "A1 (∥ c)", "relative_intensity": 0, "raman_active": true, "kinetic_energy": "B 49%, H 45%", "motion": "shifts BH₄ groups"}, {"frequency_cm-1": 131, "symmetry": "A2", "relative_intensity": null, "raman_active": true, "kinetic_energy": "H 71%, B 18%", "motion": "turns BH₄ groups"}, {"frequency_cm-1": 134, "symmetry": "B2 (∥ b)", "relative_intensity": 0, "raman_active": true, "kinetic_energy": "H 60%, B 29%"}, {"frequency_cm-1": 139, "symmetry": "A1 (∥ c)", "relative_intensity": 13, "raman_active": true, "kinetic_energy": "B 55%, H 25%, Sr 20%", "motion": "shifts BH₄ groups"}, {"frequency_cm-1": 143, "symmetry": "B2 (∥ b)", "relative_intensity": 0, "raman_active": true, "kinetic_energy": "B 48%, H 39%", "motion": "shifts BH₄ groups"}, {"frequency_cm-1": 144, "symmetry": "A1 (∥ c)", "relative_intensity": 0, "raman_active": true, "kinetic_energy": "B 49%, H 41%", "motion": "shifts BH₄ groups"}, {"frequency_cm-1": 148, "symmetry": "A2", "relative_intensity": null, "raman_active": true, "kinetic_energy": "H 50%, B 40%"}, {"frequency_cm-1": 150, "symmetry": "B2 (∥ b)", "relative_intensity": 10, "raman_active": true, "kinetic_energy": "Sr 44%, B 38%, H 17%"}, {"frequency_cm-1": 156, "symmetry": "B1 (∥ a)", "relative_intensity": 5, "raman_active": true, "kinetic_energy": "H 50%, B 36%"}, {"frequency_cm-1": 162, "symmetry": "A1 (∥ c)", "relative_intensity": 0, "raman_active": true, "kinetic_energy": "H 78%, B 21%", "motion": "turns BH₄ groups"}, {"frequency_cm-1": 165, "symmetry": "B2 (∥ b)", "relative_intensity": 0, "raman_active": true, "kinetic_energy": "H 56%, B 30%"}, {"frequency_cm-1": 171, "symmetry": "B1 (∥ a)", "relative_intensity": 2, "raman_active": true, "kinetic_energy": "B 66%, H 29%", "motion": "shifts BH₄ groups"}, {"frequency_cm-1": 172, "symmetry": "A1 (∥ c)", "relative_intensity": 1, "raman_active": true, "kinetic_energy": "H 56%, B 42%", "motion": "shifts BH₄ groups"}, {"frequency_cm-1": 175, "symmetry": "A2", "relative_intensity": null, "raman_active": true, "kinetic_energy": "B 61%, H 35%", "motion": "shifts BH₄ groups"}, {"frequency_cm-1": 175, "symmetry": "B1 (∥ a)", "relative_intensity": 0, "raman_active": true, "kinetic_energy": "H 57%, B 39%"}, {"frequency_cm-1": 177, "symmetry": "B2 (∥ b)", "relative_intensity": 2, "raman_active": true, "kinetic_energy": "H 57%, B 41%"}, {"frequency_cm-1": 187, "symmetry": "A2", "relative_intensity": null, "raman_active": true, "kinetic_energy": "H 58%, B 40%"}, {"frequency_cm-1": 187, "symmetry": "B1 (∥ a)", "relative_intensity": 3, "raman_active": true, "kinetic_energy": "B 58%, H 35%", "motion": "shifts BH₄ groups"}, {"frequency_cm-1": 192, "symmetry": "B1 (∥ a)", "relative_intensity": 0, "raman_active": true, "kinetic_energy": "H 44%, B 40%"}, {"frequency_cm-1": 193, "symmetry": "A1 (∥ c)", "relative_intensity": 0, "raman_active": true, "kinetic_energy": "B 59%, H 39%", "motion": "shifts BH₄ groups"}, {"frequency_cm-1": 195, "symmetry": "B2 (∥ b)", "relative_intensity": 11, "raman_active": true, "kinetic_energy": "B 53%, H 32%", "motion": "shifts BH₄ groups"}, {"frequency_cm-1": 198, "symmetry": "A2", "relative_intensity": null, "raman_active": true, "kinetic_energy": "B 43%, H 39%, Sr 16%", "motion": "shifts BH₄ groups"}, {"frequency_cm-1": 210, "symmetry": "A1 (∥ c)", "relative_intensity": 5, "raman_active": true, "kinetic_energy": "B 46%, H 44%", "motion": "shifts BH₄ groups"}, {"frequency_cm-1": 222, "symmetry": "A1 (∥ c)", "relative_intensity": 3, "raman_active": true, "kinetic_energy": "H 58%, B 39%"}, {"frequency_cm-1": 229, "symmetry": "B2 (∥ b)", "relative_intensity": 0, "raman_active": true, "kinetic_energy": "H 49%, B 48%", "motion": "shifts BH₄ groups"}, {"frequency_cm-1": 231, "symmetry": "B1 (∥ a)", "relative_intensity": 3, "raman_active": true, "kinetic_energy": "B 58%, H 27%", "motion": "shifts BH₄ groups"}, {"frequency_cm-1": 239, "symmetry": "A1 (∥ c)", "relative_intensity": 0, "raman_active": true, "kinetic_energy": "H 54%, B 44%", "motion": "shifts BH₄ groups"}, {"frequency_cm-1": 239, "symmetry": "A2", "relative_intensity": null, "raman_active": true, "kinetic_energy": "H 50%, B 49%", "motion": "shifts BH₄ groups"}, {"frequency_cm-1": 247, "symmetry": "B1 (∥ a)", "relative_intensity": 3, "raman_active": true, "kinetic_energy": "B 61%, H 37%", "motion": "shifts BH₄ groups"}, {"frequency_cm-1": 251, "symmetry": "A1 (∥ c)", "relative_intensity": 0, "raman_active": true, "kinetic_energy": "B 54%, H 44%", "motion": "shifts BH₄ groups"}, {"frequency_cm-1": 255, "symmetry": "B2 (∥ b)", "relative_intensity": 1, "raman_active": true, "kinetic_energy": "B 66%, H 34%", "motion": "shifts BH₄ groups"}, {"frequency_cm-1": 257, "symmetry": "A2", "relative_intensity": null, "raman_active": true, "kinetic_energy": "B 63%, H 35%", "motion": "shifts BH₄ groups"}, {"frequency_cm-1": 266, "symmetry": "B2 (∥ b)", "relative_intensity": 2, "raman_active": true, "kinetic_energy": "H 59%, B 40%"}, {"frequency_cm-1": 274, "symmetry": "A2", "relative_intensity": null, "raman_active": true, "kinetic_energy": "H 60%, B 40%"}, {"frequency_cm-1": 276, "symmetry": "B2 (∥ b)", "relative_intensity": 2, "raman_active": true, "kinetic_energy": "B 67%, H 32%", "motion": "shifts BH₄ groups"}, {"frequency_cm-1": 288, "symmetry": "B1 (∥ a)", "relative_intensity": 0, "raman_active": true, "kinetic_energy": "H 74%, B 26%", "motion": "turns BH₄ groups"}, {"frequency_cm-1": 295, "symmetry": "A2", "relative_intensity": null, "raman_active": true, "kinetic_energy": "B 61%, H 36%", "motion": "shifts BH₄ groups"}, {"frequency_cm-1": 298, "symmetry": "A1 (∥ c)", "relative_intensity": 12, "raman_active": true, "kinetic_energy": "B 64%, H 30%", "motion": "shifts BH₄ groups"}, {"frequency_cm-1": 300, "symmetry": "A2", "relative_intensity": null, "raman_active": true, "kinetic_energy": "B 60%, H 36%", "motion": "shifts BH₄ groups"}, {"frequency_cm-1": 315, "symmetry": "B1 (∥ a)", "relative_intensity": 1, "raman_active": true, "kinetic_energy": "H 50%, B 49%", "motion": "shifts BH₄ groups"}, {"frequency_cm-1": 328, "symmetry": "B2 (∥ b)", "relative_intensity": 0, "raman_active": true, "kinetic_energy": "H 63%, B 37%"}, {"frequency_cm-1": 331, "symmetry": "A2", "relative_intensity": null, "raman_active": true, "kinetic_energy": "H 79%, B 21%", "motion": "turns BH₄ groups"}, {"frequency_cm-1": 332, "symmetry": "A1 (∥ c)", "relative_intensity": 2, "raman_active": true, "kinetic_energy": "H 82%, B 17%", "motion": "turns BH₄ groups"}, {"frequency_cm-1": 338, "symmetry": "B2 (∥ b)", "relative_intensity": 0, "raman_active": true, "kinetic_energy": "H 65%, B 35%", "motion": "turns BH₄ groups"}, {"frequency_cm-1": 339, "symmetry": "B1 (∥ a)", "relative_intensity": 1, "raman_active": true, "kinetic_energy": "H 62%, B 37%"}, {"frequency_cm-1": 360, "symmetry": "B2 (∥ b)", "relative_intensity": 0, "raman_active": true, "kinetic_energy": "H 89%", "motion": "turns BH₄ groups"}, {"frequency_cm-1": 360, "symmetry": "A2", "relative_intensity": null, "raman_active": true, "kinetic_energy": "H 92%", "motion": "turns BH₄ groups"}, {"frequency_cm-1": 365, "symmetry": "A1 (∥ c)", "relative_intensity": 0, "raman_active": true, "kinetic_energy": "H 92%", "motion": "turns BH₄ groups"}, {"frequency_cm-1": 365, "symmetry": "B1 (∥ a)", "relative_intensity": 1, "raman_active": true, "kinetic_energy": "H 92%", "motion": "turns BH₄ groups"}, {"frequency_cm-1": 414, "symmetry": "B2 (∥ b)", "relative_intensity": 0, "raman_active": true, "kinetic_energy": "H 95%", "motion": "turns BH₄ groups"}, {"frequency_cm-1": 415, "symmetry": "A2", "relative_intensity": null, "raman_active": true, "kinetic_energy": "H 96%", "motion": "turns BH₄ groups"}, {"frequency_cm-1": 415, "symmetry": "B1 (∥ a)", "relative_intensity": 0, "raman_active": true, "kinetic_energy": "H 95%", "motion": "turns BH₄ groups"}, {"frequency_cm-1": 416, "symmetry": "A1 (∥ c)", "relative_intensity": 0, "raman_active": true, "kinetic_energy": "H 95%", "motion": "turns BH₄ groups"}, {"frequency_cm-1": 441, "symmetry": "A2", "relative_intensity": null, "raman_active": true, "kinetic_energy": "H 92%", "motion": "turns BH₄ groups"}, {"frequency_cm-1": 442, "symmetry": "B2 (∥ b)", "relative_intensity": 2, "raman_active": true, "kinetic_energy": "H 92%", "motion": "turns BH₄ groups"}, {"frequency_cm-1": 444, "symmetry": "B2 (∥ b)", "relative_intensity": 0, "raman_active": true, "kinetic_energy": "H 87%", "motion": "turns BH₄ groups"}, {"frequency_cm-1": 445, "symmetry": "A1 (∥ c)", "relative_intensity": 0, "raman_active": true, "kinetic_energy": "H 95%", "motion": "turns BH₄ groups"}, {"frequency_cm-1": 445, "symmetry": "B1 (∥ a)", "relative_intensity": 0, "raman_active": true, "kinetic_energy": "H 95%", "motion": "turns BH₄ groups"}, {"frequency_cm-1": 446, "symmetry": "A2", "relative_intensity": null, "raman_active": true, "kinetic_energy": "H 87%", "motion": "turns BH₄ groups"}, {"frequency_cm-1": 449, "symmetry": "B1 (∥ a)", "relative_intensity": 1, "raman_active": true, "kinetic_energy": "H 89%", "motion": "turns BH₄ groups"}, {"frequency_cm-1": 451, "symmetry": "A1 (∥ c)", "relative_intensity": 0, "raman_active": true, "kinetic_energy": "H 90%", "motion": "turns BH₄ groups"}, {"frequency_cm-1": 470, "symmetry": "B1 (∥ a)", "relative_intensity": 0, "raman_active": true, "kinetic_energy": "H 97%", "motion": "turns BH₄ groups"}, {"frequency_cm-1": 471, "symmetry": "B2 (∥ b)", "relative_intensity": 0, "raman_active": true, "kinetic_energy": "H 97%", "motion": "turns BH₄ groups"}, {"frequency_cm-1": 474, "symmetry": "A1 (∥ c)", "relative_intensity": 0, "raman_active": true, "kinetic_energy": "H 97%", "motion": "turns BH₄ groups"}, {"frequency_cm-1": 475, "symmetry": "A2", "relative_intensity": null, "raman_active": true, "kinetic_energy": "H 97%", "motion": "turns BH₄ groups"}, {"frequency_cm-1": 1076, "symmetry": "A2", "relative_intensity": null, "raman_active": true, "kinetic_energy": "H 85%, B 15%", "motion": "bends BH₄ groups"}, {"frequency_cm-1": 1076, "symmetry": "B2 (∥ b)", "relative_intensity": 2, "raman_active": true, "kinetic_energy": "H 85%, B 15%", "motion": "bends BH₄ groups"}, {"frequency_cm-1": 1079, "symmetry": "A1 (∥ c)", "relative_intensity": 3, "raman_active": true, "kinetic_energy": "H 84%, B 16%", "motion": "bends BH₄ groups"}, {"frequency_cm-1": 1080, "symmetry": "B1 (∥ a)", "relative_intensity": 0, "raman_active": true, "kinetic_energy": "H 84%, B 16%", "motion": "bends BH₄ groups"}, {"frequency_cm-1": 1081, "symmetry": "A1 (∥ c)", "relative_intensity": 0, "raman_active": true, "kinetic_energy": "H 85%, B 15%", "motion": "bends BH₄ groups"}, {"frequency_cm-1": 1081, "symmetry": "B1 (∥ a)", "relative_intensity": 1, "raman_active": true, "kinetic_energy": "H 85%, B 15%", "motion": "bends BH₄ groups"}, {"frequency_cm-1": 1082, "symmetry": "B2 (∥ b)", "relative_intensity": 0, "raman_active": true, "kinetic_energy": "H 85%, B 15%", "motion": "bends BH₄ groups"}, {"frequency_cm-1": 1082, "symmetry": "A2", "relative_intensity": null, "raman_active": true, "kinetic_energy": "H 85%, B 15%", "motion": "bends BH₄ groups"}, {"frequency_cm-1": 1103, "symmetry": "A1 (∥ c)", "relative_intensity": 0, "raman_active": true, "kinetic_energy": "H 85%, B 15%", "motion": "bends BH₄ groups"}, {"frequency_cm-1": 1104, "symmetry": "B1 (∥ a)", "relative_intensity": 2, "raman_active": true, "kinetic_energy": "H 85%", "motion": "bends BH₄ groups"}, {"frequency_cm-1": 1104, "symmetry": "A2", "relative_intensity": null, "raman_active": true, "kinetic_energy": "H 85%, B 15%", "motion": "bends BH₄ groups"}, {"frequency_cm-1": 1105, "symmetry": "B2 (∥ b)", "relative_intensity": 1, "raman_active": true, "kinetic_energy": "H 85%", "motion": "bends BH₄ groups"}, {"frequency_cm-1": 1106, "symmetry": "A1 (∥ c)", "relative_intensity": 2, "raman_active": true, "kinetic_energy": "H 85%", "motion": "bends BH₄ groups"}, {"frequency_cm-1": 1107, "symmetry": "A2", "relative_intensity": null, "raman_active": true, "kinetic_energy": "H 85%", "motion": "bends BH₄ groups"}, {"frequency_cm-1": 1107, "symmetry": "B2 (∥ b)", "relative_intensity": 4, "raman_active": true, "kinetic_energy": "H 85%, B 15%", "motion": "bends BH₄ groups"}, {"frequency_cm-1": 1108, "symmetry": "B1 (∥ a)", "relative_intensity": 0, "raman_active": true, "kinetic_energy": "H 85%", "motion": "bends BH₄ groups"}, {"frequency_cm-1": 1134, "symmetry": "A2", "relative_intensity": null, "raman_active": true, "kinetic_energy": "H 85%", "motion": "bends BH₄ groups"}, {"frequency_cm-1": 1134, "symmetry": "B2 (∥ b)", "relative_intensity": 5, "raman_active": true, "kinetic_energy": "H 86%", "motion": "bends BH₄ groups"}, {"frequency_cm-1": 1135, "symmetry": "B1 (∥ a)", "relative_intensity": 0, "raman_active": true, "kinetic_energy": "H 86%", "motion": "bends BH₄ groups"}, {"frequency_cm-1": 1135, "symmetry": "A1 (∥ c)", "relative_intensity": 0, "raman_active": true, "kinetic_energy": "H 86%", "motion": "bends BH₄ groups"}, {"frequency_cm-1": 1138, "symmetry": "A1 (∥ c)", "relative_intensity": 5, "raman_active": true, "kinetic_energy": "H 86%", "motion": "bends BH₄ groups"}, {"frequency_cm-1": 1140, "symmetry": "B2 (∥ b)", "relative_intensity": 0, "raman_active": true, "kinetic_energy": "H 86%", "motion": "bends BH₄ groups"}, {"frequency_cm-1": 1140, "symmetry": "A2", "relative_intensity": null, "raman_active": true, "kinetic_energy": "H 86%", "motion": "bends BH₄ groups"}, {"frequency_cm-1": 1141, "symmetry": "B1 (∥ a)", "relative_intensity": 3, "raman_active": true, "kinetic_energy": "H 86%", "motion": "bends BH₄ groups"}, {"frequency_cm-1": 1152, "symmetry": "B1 (∥ a)", "relative_intensity": 5, "raman_active": true, "kinetic_energy": "H 83%, B 17%", "motion": "bends BH₄ groups"}, {"frequency_cm-1": 1152, "symmetry": "A1 (∥ c)", "relative_intensity": 0, "raman_active": true, "kinetic_energy": "H 83%, B 17%", "motion": "bends BH₄ groups"}, {"frequency_cm-1": 1157, "symmetry": "B2 (∥ b)", "relative_intensity": 6, "raman_active": true, "kinetic_energy": "H 84%, B 16%", "motion": "bends BH₄ groups"}, {"frequency_cm-1": 1158, "symmetry": "A2", "relative_intensity": null, "raman_active": true, "kinetic_energy": "H 84%, B 16%", "motion": "bends BH₄ groups"}, {"frequency_cm-1": 1170, "symmetry": "A1 (∥ c)", "relative_intensity": 0, "raman_active": true, "kinetic_energy": "H 84%, B 16%", "motion": "bends BH₄ groups"}, {"frequency_cm-1": 1170, "symmetry": "B1 (∥ a)", "relative_intensity": 10, "raman_active": true, "kinetic_energy": "H 84%, B 16%", "motion": "bends BH₄ groups"}, {"frequency_cm-1": 1174, "symmetry": "B2 (∥ b)", "relative_intensity": 5, "raman_active": true, "kinetic_energy": "H 85%", "motion": "bends BH₄ groups"}, {"frequency_cm-1": 1176, "symmetry": "A2", "relative_intensity": null, "raman_active": true, "kinetic_energy": "H 86%", "motion": "bends BH₄ groups"}, {"frequency_cm-1": 1196, "symmetry": "A1 (∥ c)", "relative_intensity": 17, "raman_active": true, "kinetic_energy": "H 86%", "motion": "bends BH₄ groups"}, {"frequency_cm-1": 1196, "symmetry": "A2", "relative_intensity": null, "raman_active": true, "kinetic_energy": "H 86%", "motion": "bends BH₄ groups"}, {"frequency_cm-1": 1201, "symmetry": "B2 (∥ b)", "relative_intensity": 0, "raman_active": true, "kinetic_energy": "H 87%", "motion": "bends BH₄ groups"}, {"frequency_cm-1": 1204, "symmetry": "B1 (∥ a)", "relative_intensity": 0, "raman_active": true, "kinetic_energy": "H 87%", "motion": "bends BH₄ groups"}, {"frequency_cm-1": 1230, "symmetry": "A2", "relative_intensity": null, "raman_active": true, "kinetic_energy": "H 99%", "motion": "bends BH₄ groups"}, {"frequency_cm-1": 1231, "symmetry": "B2 (∥ b)", "relative_intensity": 0, "raman_active": true, "kinetic_energy": "H 99%", "motion": "bends BH₄ groups"}, {"frequency_cm-1": 1231, "symmetry": "B1 (∥ a)", "relative_intensity": 0, "raman_active": true, "kinetic_energy": "H 100%", "motion": "bends BH₄ groups"}, {"frequency_cm-1": 1231, "symmetry": "A1 (∥ c)", "relative_intensity": 0, "raman_active": true, "kinetic_energy": "H 100%", "motion": "bends BH₄ groups"}, {"frequency_cm-1": 1236, "symmetry": "A1 (∥ c)", "relative_intensity": 0, "raman_active": true, "kinetic_energy": "H 99%", "motion": "bends BH₄ groups"}, {"frequency_cm-1": 1236, "symmetry": "B2 (∥ b)", "relative_intensity": 0, "raman_active": true, "kinetic_energy": "H 99%", "motion": "bends BH₄ groups"}, {"frequency_cm-1": 1236, "symmetry": "A2", "relative_intensity": null, "raman_active": true, "kinetic_energy": "H 99%", "motion": "bends BH₄ groups"}, {"frequency_cm-1": 1236, "symmetry": "B1 (∥ a)", "relative_intensity": 0, "raman_active": true, "kinetic_energy": "H 99%", "motion": "bends BH₄ groups"}, {"frequency_cm-1": 1243, "symmetry": "B2 (∥ b)", "relative_intensity": 0, "raman_active": true, "kinetic_energy": "H 100%", "motion": "bends BH₄ groups"}, {"frequency_cm-1": 1243, "symmetry": "A2", "relative_intensity": null, "raman_active": true, "kinetic_energy": "H 100%", "motion": "bends BH₄ groups"}, {"frequency_cm-1": 1243, "symmetry": "B1 (∥ a)", "relative_intensity": 0, "raman_active": true, "kinetic_energy": "H 100%", "motion": "bends BH₄ groups"}, {"frequency_cm-1": 1243, "symmetry": "A1 (∥ c)", "relative_intensity": 0, "raman_active": true, "kinetic_energy": "H 100%", "motion": "bends BH₄ groups"}, {"frequency_cm-1": 1302, "symmetry": "A1 (∥ c)", "relative_intensity": 0, "raman_active": true, "kinetic_energy": "H 99%", "motion": "bends BH₄ groups"}, {"frequency_cm-1": 1302, "symmetry": "B1 (∥ a)", "relative_intensity": 0, "raman_active": true, "kinetic_energy": "H 99%", "motion": "bends BH₄ groups"}, {"frequency_cm-1": 1303, "symmetry": "A2", "relative_intensity": null, "raman_active": true, "kinetic_energy": "H 99%", "motion": "bends BH₄ groups"}, {"frequency_cm-1": 1303, "symmetry": "B2 (∥ b)", "relative_intensity": 0, "raman_active": true, "kinetic_energy": "H 99%", "motion": "bends BH₄ groups"}, {"frequency_cm-1": 1313, "symmetry": "A1 (∥ c)", "relative_intensity": 0, "raman_active": true, "kinetic_energy": "H 100%", "motion": "bends BH₄ groups"}, {"frequency_cm-1": 1313, "symmetry": "B1 (∥ a)", "relative_intensity": 0, "raman_active": true, "kinetic_energy": "H 100%", "motion": "bends BH₄ groups"}, {"frequency_cm-1": 1314, "symmetry": "B2 (∥ b)", "relative_intensity": 1, "raman_active": true, "kinetic_energy": "H 100%", "motion": "bends BH₄ groups"}, {"frequency_cm-1": 1314, "symmetry": "A2", "relative_intensity": null, "raman_active": true, "kinetic_energy": "H 100%", "motion": "bends BH₄ groups"}, {"frequency_cm-1": 1317, "symmetry": "A2", "relative_intensity": null, "raman_active": true, "kinetic_energy": "H 100%", "motion": "bends BH₄ groups"}, {"frequency_cm-1": 1318, "symmetry": "A1 (∥ c)", "relative_intensity": 0, "raman_active": true, "kinetic_energy": "H 100%", "motion": "bends BH₄ groups"}, {"frequency_cm-1": 1318, "symmetry": "B1 (∥ a)", "relative_intensity": 0, "raman_active": true, "kinetic_energy": "H 100%", "motion": "bends BH₄ groups"}, {"frequency_cm-1": 1318, "symmetry": "B2 (∥ b)", "relative_intensity": 0, "raman_active": true, "kinetic_energy": "H 100%", "motion": "bends BH₄ groups"}, {"frequency_cm-1": 2354, "symmetry": "B2 (∥ b)", "relative_intensity": 0, "raman_active": true, "kinetic_energy": "H 97%", "motion": "stretches B–H"}, {"frequency_cm-1": 2354, "symmetry": "A2", "relative_intensity": null, "raman_active": true, "kinetic_energy": "H 97%", "motion": "stretches B–H"}, {"frequency_cm-1": 2354, "symmetry": "A1 (∥ c)", "relative_intensity": 12, "raman_active": true, "kinetic_energy": "H 96%", "motion": "stretches B–H"}, {"frequency_cm-1": 2355, "symmetry": "B1 (∥ a)", "relative_intensity": 12, "raman_active": true, "kinetic_energy": "H 97%", "motion": "stretches B–H"}, {"frequency_cm-1": 2357, "symmetry": "B2 (∥ b)", "relative_intensity": 16, "raman_active": true, "kinetic_energy": "H 98%", "motion": "stretches B–H"}, {"frequency_cm-1": 2358, "symmetry": "A2", "relative_intensity": null, "raman_active": true, "kinetic_energy": "H 98%", "motion": "stretches B–H"}, {"frequency_cm-1": 2359, "symmetry": "A1 (∥ c)", "relative_intensity": 3, "raman_active": true, "kinetic_energy": "H 97%", "motion": "stretches B–H"}, {"frequency_cm-1": 2359, "symmetry": "B1 (∥ a)", "relative_intensity": 0, "raman_active": true, "kinetic_energy": "H 98%", "motion": "stretches B–H"}, {"frequency_cm-1": 2362, "symmetry": "A1 (∥ c)", "relative_intensity": 2, "raman_active": true, "kinetic_energy": "H 99%", "motion": "stretches B–H symmetrically"}, {"frequency_cm-1": 2362, "symmetry": "A2", "relative_intensity": null, "raman_active": true, "kinetic_energy": "H 99%", "motion": "stretches B–H symmetrically"}, {"frequency_cm-1": 2363, "symmetry": "B1 (∥ a)", "relative_intensity": 0, "raman_active": true, "kinetic_energy": "H 99%", "motion": "stretches B–H symmetrically"}, {"frequency_cm-1": 2363, "symmetry": "B2 (∥ b)", "relative_intensity": 0, "raman_active": true, "kinetic_energy": "H 99%", "motion": "stretches B–H symmetrically"}, {"frequency_cm-1": 2386, "symmetry": "A2", "relative_intensity": null, "raman_active": true, "kinetic_energy": "H 91%", "motion": "stretches B–H antisymmetrically"}, {"frequency_cm-1": 2387, "symmetry": "A1 (∥ c)", "relative_intensity": 100, "raman_active": true, "kinetic_energy": "H 92%", "motion": "stretches B–H antisymmetrically"}, {"frequency_cm-1": 2390, "symmetry": "B2 (∥ b)", "relative_intensity": 3, "raman_active": true, "kinetic_energy": "H 91%", "motion": "stretches B–H antisymmetrically"}, {"frequency_cm-1": 2393, "symmetry": "A2", "relative_intensity": null, "raman_active": true, "kinetic_energy": "H 91%", "motion": "stretches B–H antisymmetrically"}, {"frequency_cm-1": 2396, "symmetry": "B1 (∥ a)", "relative_intensity": 6, "raman_active": true, "kinetic_energy": "H 92%", "motion": "stretches B–H antisymmetrically"}, {"frequency_cm-1": 2397, "symmetry": "B2 (∥ b)", "relative_intensity": 7, "raman_active": true, "kinetic_energy": "H 91%", "motion": "stretches B–H antisymmetrically"}, {"frequency_cm-1": 2398, "symmetry": "A1 (∥ c)", "relative_intensity": 1, "raman_active": true, "kinetic_energy": "H 91%", "motion": "stretches B–H antisymmetrically"}, {"frequency_cm-1": 2400, "symmetry": "B1 (∥ a)", "relative_intensity": 56, "raman_active": true, "kinetic_energy": "H 90%", "motion": "stretches B–H antisymmetrically"}, {"frequency_cm-1": 2402, "symmetry": "A1 (∥ c)", "relative_intensity": 0, "raman_active": true, "kinetic_energy": "H 92%", "motion": "stretches B–H antisymmetrically"}, {"frequency_cm-1": 2403, "symmetry": "A2", "relative_intensity": null, "raman_active": true, "kinetic_energy": "H 93%", "motion": "stretches B–H"}, {"frequency_cm-1": 2404, "symmetry": "B1 (∥ a)", "relative_intensity": 6, "raman_active": true, "kinetic_energy": "H 91%", "motion": "stretches B–H antisymmetrically"}, {"frequency_cm-1": 2404, "symmetry": "B2 (∥ b)", "relative_intensity": 5, "raman_active": true, "kinetic_energy": "H 92%", "motion": "stretches B–H antisymmetrically"}, {"frequency_cm-1": 2404, "symmetry": "B2 (∥ b)", "relative_intensity": 42, "raman_active": true, "kinetic_energy": "H 92%", "motion": "stretches B–H antisymmetrically"}, {"frequency_cm-1": 2405, "symmetry": "A1 (∥ c)", "relative_intensity": 0, "raman_active": true, "kinetic_energy": "H 92%", "motion": "stretches B–H antisymmetrically"}, {"frequency_cm-1": 2407, "symmetry": "A1 (∥ c)", "relative_intensity": 3, "raman_active": true, "kinetic_energy": "H 91%", "motion": "stretches B–H antisymmetrically"}, {"frequency_cm-1": 2407, "symmetry": "B1 (∥ a)", "relative_intensity": 7, "raman_active": true, "kinetic_energy": "H 93%", "motion": "stretches B–H antisymmetrically"}, {"frequency_cm-1": 2410, "symmetry": "A2", "relative_intensity": null, "raman_active": true, "kinetic_energy": "H 91%", "motion": "stretches B–H antisymmetrically"}, {"frequency_cm-1": 2411, "symmetry": "B1 (∥ a)", "relative_intensity": 7, "raman_active": true, "kinetic_energy": "H 92%", "motion": "stretches B–H antisymmetrically"}, {"frequency_cm-1": 2426, "symmetry": "B2 (∥ b)", "relative_intensity": 0, "raman_active": true, "kinetic_energy": "H 91%", "motion": "stretches B–H antisymmetrically"}, {"frequency_cm-1": 2426, "symmetry": "A1 (∥ c)", "relative_intensity": 2, "raman_active": true, "kinetic_energy": "H 91%", "motion": "stretches B–H antisymmetrically"}, {"frequency_cm-1": 2427, "symmetry": "A2", "relative_intensity": null, "raman_active": true, "kinetic_energy": "H 91%", "motion": "stretches B–H antisymmetrically"}, {"frequency_cm-1": 2428, "symmetry": "B1 (∥ a)", "relative_intensity": 10, "raman_active": true, "kinetic_energy": "H 90%", "motion": "stretches B–H antisymmetrically"}, {"frequency_cm-1": 2430, "symmetry": "A2", "relative_intensity": null, "raman_active": true, "kinetic_energy": "H 91%", "motion": "stretches B–H antisymmetrically"}, {"frequency_cm-1": 2431, "symmetry": "B2 (∥ b)", "relative_intensity": 55, "raman_active": true, "kinetic_energy": "H 91%", "motion": "stretches B–H antisymmetrically"}, {"frequency_cm-1": 2435, "symmetry": "A1 (∥ c)", "relative_intensity": 3, "raman_active": true, "kinetic_energy": "H 91%", "motion": "stretches B–H antisymmetrically"}, {"frequency_cm-1": 2438, "symmetry": "A2", "relative_intensity": null, "raman_active": true, "kinetic_energy": "H 91%", "motion": "stretches B–H antisymmetrically"}, {"frequency_cm-1": 2438, "symmetry": "B2 (∥ b)", "relative_intensity": 0, "raman_active": true, "kinetic_energy": "H 91%", "motion": "stretches B–H antisymmetrically"}, {"frequency_cm-1": 2440, "symmetry": "A1 (∥ c)", "relative_intensity": 11, "raman_active": true, "kinetic_energy": "H 91%", "motion": "stretches B–H antisymmetrically"}, {"frequency_cm-1": 2440, "symmetry": "B1 (∥ a)", "relative_intensity": 0, "raman_active": true, "kinetic_energy": "H 91%", "motion": "stretches B–H antisymmetrically"}, {"frequency_cm-1": 2440, "symmetry": "B1 (∥ a)", "relative_intensity": 12, "raman_active": true, "kinetic_energy": "H 91%", "motion": "stretches B–H antisymmetrically"}, {"frequency_cm-1": 2449, "symmetry": "A2", "relative_intensity": null, "raman_active": true, "kinetic_energy": "H 91%", "motion": "stretches B–H antisymmetrically"}, {"frequency_cm-1": 2449, "symmetry": "B2 (∥ b)", "relative_intensity": 0, "raman_active": true, "kinetic_energy": "H 91%", "motion": "stretches B–H antisymmetrically"}, {"frequency_cm-1": 2476, "symmetry": "A1 (∥ c)", "relative_intensity": 2, "raman_active": true, "kinetic_energy": "H 91%", "motion": "stretches B–H antisymmetrically"}, {"frequency_cm-1": 2476, "symmetry": "B1 (∥ a)", "relative_intensity": 1, "raman_active": true, "kinetic_energy": "H 91%", "motion": "stretches B–H antisymmetrically"}, {"frequency_cm-1": 2478, "symmetry": "B2 (∥ b)", "relative_intensity": 4, "raman_active": true, "kinetic_energy": "H 91%", "motion": "stretches B–H antisymmetrically"}, {"frequency_cm-1": 2479, "symmetry": "A2", "relative_intensity": null, "raman_active": true, "kinetic_energy": "H 91%", "motion": "stretches B–H antisymmetrically"}]}, "ground_state": {"method": "r²SCAN", "program": "dft", "energy_above_hull_meV_per_atom": 0, "magnetic_order": "none"}, "notes_on_the_results": {"notes": ["The Born charges, as means over directions and each element's atoms, are 1.23 for Rb, 2.33 for Sr, 0.16 for B and −0.34 for H. A line's dipole needn't follow from the mean Born charges, since their principal values run from −0.65 to −0.11 for H.", "The polar mode at 49 cm⁻¹ is so soft that a small error in the forces would move it far.", "The lowest vibration at Γ, at 8 cm⁻¹, is too near zero to tell whether the crystal would distort.", "The stiffness against its softest strain is too small, or too uncertain, to tell whether the structure is mechanically stable.", "The remaining notes are on the crystal's structure and ground state.", "The crystal's relaxation moved far from the starting structure."]}, "run_times": {"this_property": ["r²SCAN DFPT Γ-point phonons, permittivity and Born charges with their ground state (68 atoms, 18 k-points, further k-points of its own for the field's response): 3.1 min on 16 vCPUs (AMD EPYC)."]}}